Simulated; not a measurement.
{"material": "amorphous Ta₅₀Nb₃₅La₁₅ oxide", "nominal_atomic_percent": {"La": 4.48, "Nb": 10.45, "O": 70.15, "Ta": 14.93}, "how_its_cells_were_made": "The learned potential PET-MAD-S 1.6 cooled 6 melts of about 100 atoms (starting temperature 3900 to 4500 K) at 86 to 99 K/ps, with its pressure corrected to DFT's, to 45% of their starting temperature, and then to 300 K in a few ps. VASP, in r²SCAN+rVV10 without spin, then relaxed each glass's atoms and volume at 0 K. Springs kept the hot anions from pairing. So fast a quench leaves more disorder than a real glass has, and the composition may really crystallise or unmix.", "cell": "Number 5 of 6. One cell's values scatter about the glass's.", "atoms_in_the_cell": {"La": 5, "Nb": 10, "O": 70, "Ta": 15}, "structure": {"method": "A learned potential's quench, last relaxed in r²SCAN+rVV10 by our DFT code.", "cubic_cell_side_angstrom": 11.206, "positions_angstrom": {"La": [[7.86, 7.79, 1.24], [7.97, 1.86, 5.94], [8.28, 6.59, 7.4], [11.08, 9.59, 2.08], [4.29, 2.93, 3.69]], "Nb": [[6.09, 8.82, 9.02], [8.04, 0.64, 2.21], [10.83, 3.65, 7.71], [5.01, 4.92, 0.84], [0.28, 1.73, 4.21], [4.81, 7.66, 3.06], [2.16, 1.95, 6.86], [5.1, 1.19, 8.06], [6.77, 5.39, 4.2], [5.45, 1.38, 0.51]], "O": [[0.48, 10.08, 10.98], [6.36, 3.68, 4.77], [7.42, 0.88, 0.06], [10.16, 7.89, 8.34], [1.0, 7.05, 10.61], [2.42, 9.28, 6.25], [6.16, 6.95, 8.6], [7.73, 9.13, 7.78], [1.65, 3.95, 7.81], [2.25, 10.85, 2.32], [1.25, 9.15, 3.98], [0.3, 2.52, 6.15], [8.56, 6.26, 9.7], [3.99, 9.08, 4.17], [6.1, 0.64, 2.11], [3.17, 4.09, 1.81], [10.74, 4.28, 9.57], [4.25, 8.65, 9.74], [4.58, 4.54, 7.64], [3.44, 1.63, 0.94], [9.89, 8.27, 0.02], [6.16, 6.14, 6.05], [4.62, 4.27, 10.35], [3.34, 0.32, 7.18], [7.96, 4.75, 2.91], [2.06, 3.77, 10.54], [5.62, 1.77, 6.47], [8.51, 5.97, 5.08], [5.16, 5.48, 3.03], [2.64, 9.01, 0.55], [0.64, 6.84, 5.33], [1.86, 8.63, 8.88], [3.52, 2.35, 8.43], [7.28, 0.85, 8.16], [8.73, 10.18, 1.8], [6.59, 7.42, 3.65], [9.42, 11.18, 6.35], [5.78, 1.93, 9.8], [1.58, 0.58, 5.29], [5.16, 10.52, 8.44], [9.59, 8.29, 5.86], [2.92, 6.96, 3.33], [5.61, 3.11, 1.39], [3.03, 2.95, 5.7], [2.43, 11.01, 9.61], [1.61, 2.39, 3.12], [0.76, 1.65, 8.44], [0.06, 3.59, 1.36], [6.52, 5.86, 0.63], [3.36, 6.57, 5.98], [7.91, 3.53, 10.27], [4.56, 8.41, 7.33], [9.78, 7.81, 3.01], [10.73, 0.38, 3.27], [10.66, 5.26, 3.55], [4.6, 10.91, 0.04], [1.15, 1.21, 0.22], [10.76, 10.23, 8.65], [3.72, 6.4, 0.53], [9.16, 2.71, 7.99], [4.07, 0.68, 4.12], [9.43, 5.42, 1.06], [5.31, 8.4, 1.56], [7.89, 0.7, 4.01], [8.89, 2.32, 1.8], [3.27, 6.22, 8.95], [9.75, 1.13, 10.13], [10.18, 5.09, 6.9], [7.0, 8.97, 10.52], [9.93, 2.86, 4.13]], "Ta": [[2.74, 10.95, 0.32], [10.12, 6.79, 4.49], [9.71, 3.96, 2.48], [4.72, 6.38, 7.25], [11.11, 8.45, 9.87], [2.87, 7.54, 10.55], [0.28, 0.5, 9.8], [9.48, 9.59, 7.22], [9.23, 4.84, 10.52], [3.22, 9.64, 7.97], [7.99, 1.73, 9.65], [2.22, 7.71, 4.9], [2.77, 10.63, 4.13], [1.85, 3.01, 1.04], [3.19, 4.26, 9.01]]}}, "density": {"method": "The volume that VASP's r²SCAN+rVV10 gave after the learned potential's quench.", "known_error": "It was 4% from the measured density (root mean square) in 45 oxide glasses and dense films.", "g_per_cm3": 6.44}, "thermal_conductivity": {"method": "Calculated by the harmonic theory of Allen and Feldman, in r²SCAN+rVV10 without spin, by our plane-wave PAW DFT code. That relaxed the cell's atoms again at its volume, to 0.003 eV/Å, and found its force constants by perturbation theory, at 500 eV and Γ. They were interpolated to 4×4×4 wavevectors, with the long-ranged forces of the Born charges. A mode's diffusivity sums its couplings to the others by the heat flux, and we gave that sum's delta function a Gaussian's standard deviation of 1.1 meV, which is four spacings of the lower half of the modes. The modes have Bose–Einstein statistics, and the structure is frozen at every temperature. Anharmonicity, the long free paths of sound waves, any electrons' heat and a film's interfaces are left out.", "known_error": "It usually reads low, and it failed its check on films. For about 55 bulk oxide glasses at room temperature, it gave a median 0.8 of the measured value, and 0.65 to 1.1 for eight in ten. About a quarter of those were measured as diffusivities, which we multiplied by our own heat capacities. For 19 oxide and nitride films the median was 0.8 too, but that range was 0.5 to 1.6, and it predicted the changes between one laboratory's films no better than assuming none. In–Zn and In–Ga–Zn oxides read 0.45 to 0.75, and no oxide of Hf or Zr could be checked. Other temperatures are nearly unchecked, and the cold values can be much lower still, as Si₃N₄'s was at 100 K.", "cautions": ["Some of these results are doubtful; see the notes after them."], "at_300_k_w_per_m_k": 0.661, "along_x_y_and_z_at_300_k_w_per_m_k": [0.716, 0.605, 0.663], "by_temperature_w_per_m_k": {"100 K": 0.35, "150 K": 0.469, "200 K": 0.553, "250 K": 0.615, "300 K": 0.661, "400 K": 0.721, "500 K": 0.756, "600 K": 0.778}, "notes_on_the_results": {"cautions": ["In this cell, some interpolated modes away from Γ are imaginary, and are left out."]}}, "dielectric_response": {"method": "Perturbation theory in r²SCAN+rVV10 by our DFT code, on a shifted 2×2×2 mesh, with the ions' part from the harmonic modes at Γ. One soft mode can dominate that part in a cell.", "known_error": "These weren't themselves checked against measurements. In 356 oxide cells both constants were a median 2% above those of a method in VASP, whose static constant erred by about 25% against measured oxides. That one was 1.6 to 1.8 times too high for five of nine films with much La or Zr, and only 0.4 to 0.6 of the four highest measured constants, those of Nb₂O₅, SrTa₂O₆, LaLuO₃ and a bismuth borate.", "electronic_dielectric_constant": 4.37, "static_dielectric_constant": 21.3, "mean_born_charges_e": {"La": 4.72, "Nb": 5.75, "O": -2.47, "Ta": 6.11}}, "run_times": ["r²SCAN+rVV10 relaxation, perturbation theory with a field and Allen–Feldman sums in our DFT code (100 atoms): 553 s on 16 vCPUs (AMD EPYC)."]}